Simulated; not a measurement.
{"formula": "Ba2Hf3Se8", "space_group": "C2/m", "property": "band gap under pressure", "method": {"name": "r²SCAN+rVV10, from cells of slightly less and more volume with the shape and atoms relaxed, at 0 K", "program": "dft", "known_error": "In our tests of r²SCAN on nine mostly stiff crystals without moments, the gap's dE/d ln V was on average 1.0 eV from the measured one and its dE/dP 7 meV per GPa, though a soft crystal's error per GPa can be many times that."}, "notes": ["The slopes leave out spin–orbit coupling, which can change them.", "The remaining notes are on the crystal's structure and ground state.", "The gap in r²SCAN+rVV10 is typically 20 to 30% too narrow, by our tests.", "With spin–orbit coupling a gap in r²SCAN+rVV10 is usually too narrow, so it needn't be nearer the real one than the gap without."], "values": {"gap_slope_with_pressure_meV_per_GPa": -48.7, "gap_slope_with_log_volume_eV": 2.2, "least_direct_gap_slope_with_log_volume_eV": 2.03, "hydrostatic_bulk_modulus_GPa": 45.1}, "structure": {"cell": {"a": 15.482, "b": 7.836, "c": 6.819, "beta": 107.66}, "sites": [["Ba", "4i", 0.2588, 0, 0.8266], ["Hf", "2a", 0, 0, 0], ["Hf", "4h", 0, 0.2612, 0.5], ["Se", "4i", 0.1001, 0, 0.3955], ["Se", "4i", 0.3896, 0, 0.5417], ["Se", "8j", 0.0988, 0.238, 0.8941]], "relaxed_in": "r²SCAN+rVV10", "starting_structure": "a calculated one from the Alexandria database"}, "ground_state": {"method": "r²SCAN+rVV10", "program": "dft", "energy_above_hull_meV_per_atom": 75, "band_gap_eV": 1.61, "band_gap_with_spin_orbit_eV": 1.5, "magnetic_order": "none"}, "notes_on_the_results": {"notes": ["With 2% less and more volume (steps of 0.02 in ln V), and the shape and atoms relaxed, the pressure changes by +0.93 and −0.87 GPa, which is a bulk modulus of 45.1 GPa. Each 1% of volume changes a by 0.39%, b by 0.44% and c by 0.22%, and the angles too.", "The r²SCAN+rVV10 gap changes by −47 meV when squeezed and by +41 meV when stretched, so dE/d ln V is 2.20 eV and dE/dP is −48.7 meV per GPa.", "The least direct gap changes by −43 meV when squeezed and by +38 meV when stretched, so its dE/d ln V is 2.03 eV and its dE/dP is −44.9 meV per GPa."]}, "run_times": {"this_property": ["r²SCAN+rVV10 relaxation in a fixed cell, 7 runs (13 atoms, 120 k-points): from 16 s (3 steps) to 55 s (5 steps) on 16 vCPUs, summing to 3.4 min.", "r²SCAN+rVV10 single point with band energies, 3 runs (13 atoms, 30 k-points): from 9 s to 14 s (both of those: bands at 31 k-points) on 16 vCPUs, summing to 35 s.", "Together these used 63 vCPU-minutes."]}}